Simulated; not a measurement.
{"formula": "BaPuO2N", "space_group": "P4/mmm", "property": "effective masses", "method": {"name": "r²SCAN without spin–orbit coupling or phonons, as the bare bands' conductivity masses, averaged over each edge's carriers at 300 K", "program": "The DFT code and BoltzTraP2 26.3.1", "known_error": "We have no test on magnets or on bands as narrow as its electrons', whose masses depend strongly on the functional, and whose real carriers often hop as small polarons."}, "notes": ["A carrier's mass is the harmonic mean over directions.", "The distance to the next band is the least at one k-point, among the states within 0.1 eV of the edge.", "The masses are averaged over magnetic domains.", "A density-of-states mass is that of one band with both spins which would hold as many carriers.", "The moments are held in their order, which a real crystal may have lost at 300 K. Another order, even of nearly the same energy, can halve or double a heavy mass.", "In reality an actinide's 5f bands are much changed by spin–orbit coupling and by correlation, which are left out, so the figures for any edge that is made of them are only a rough guide.", "The remaining notes are on the crystal's structure and ground state.", "A partly filled 5f shell has several states in r²SCAN, and a calculation can end in one that is up to 0.1 eV per atom above the lowest, with another gap and another ranking of the magnetic orders.", "r²SCAN puts the filled 5f levels of plutonium too high and the empty ones too low, so the real gap may be much wider than r²SCAN's, as it was by 1.5 to 2 eV in our tests of three dioxides.", "The ground state's two gaps alone don't show whether spin–orbit coupling has inverted the bands.", "With spin–orbit coupling a gap in r²SCAN is usually too narrow, unless the bands are inverted, so it needn't be nearer the real one than the gap without.", "r²SCAN can choose the wrong magnetic order, or give one to a crystal that really has none."], "caution": "Some of these results are doubtful; see the notes after them.", "structure": {"cell": {"a": 4.426, "c": 4.173}, "sites": [["Ba", "1a", 0, 0, 0], ["Pu", "1d", 0.5, 0.5, 0.5], ["O", "2e", 0, 0.5, 0.5], ["N", "1c", 0.5, 0.5, 0]], "relaxed_in": "r²SCAN", "starting_structure": "a calculated one from the Alexandria database"}, "values": {"electron_mass_mₑ": 11, "electron_masses_by_direction_mₑ": {"in the ab plane": 16, "along c": 6.5}, "electron_density_of_states_mass_mₑ": 9.3, "effective_density_of_conduction_states_at_300_K_per_cm3": 7.2e+20, "distance_to_the_next_conduction_band_of_its_spin_eV": 0.19, "distance_to_the_conduction_bottom_of_the_other_spin_eV": 0.12, "hole_mass_mₑ": 2.4, "hole_masses_by_direction_mₑ": {"in the ab plane": 1.9, "along c": 5.4}, "hole_density_of_states_mass_mₑ": 1.9, "effective_density_of_valence_states_at_300_K_per_cm3": 6.5e+19, "distance_to_the_next_valence_band_of_its_spin_eV": 0.17, "distance_to_the_valence_top_of_the_other_spin_eV": 0.07}, "ground_state": {"method": "r²SCAN", "program": "dft", "energy_above_hull_meV_per_atom": 51, "magnetic_order": "ferrimagnetic"}, "notes_on_the_results": {"notes": ["Spin–orbit coupling, which is left out, takes much of r²SCAN's gap, so the real masses may be far from these, and even several times lighter.", "The gap of these bands, 0.60 eV, is well under HSE06's, 2.16, so their edges may be other states than the real ones, or have other shapes.", "The magnetic cell is twice as large as the crystal's primitive cell. That folds the bands, so the next band can be the same one, brought from another wavevector.", "The remaining notes are on the crystal's structure and ground state.", "The ground state's moments on plutonium are the spins alone, without the orbital moments that spin–orbit coupling brings. The real moments on plutonium, and their order, may be quite different, or they may vanish.", "In its magnetic order, a distortion strains the crystal by up to 0.4% and shifts atoms by up to 0.06 Å, which is averaged out in the structure that is given."]}, "run_times": {"this_property": ["r²SCAN single point with band energies, 5 runs (10 atoms, 216 k-points, spin-polarised): from 19 s (bands at 63 k-points) to 58 s (bands at 285 k-points) on 16 vCPUs (Intel Xeon), summing to 3.6 min.", "BoltzTraP2, band interpolation and Boltzmann transport (10 atoms, 10 bands, 541 irreducible k-points): 8 s on 4 vCPUs (Intel Xeon).", "Together these used 59 vCPU-minutes."]}}